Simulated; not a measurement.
{"material": "amorphous Hf₀.₉Ba₀.₁O₁.₉ on Si", "family": "amorphous insulators on silicon, germanium and other cubic channels", "design": {"channel": "Si", "host": "Hf", "guest": "Ba", "share": 0.1, "nitrogen": 0}, "what": "one periodic stack of amorphous Hf₀.₉Ba₀.₁O₁.₉ and Si(001), with two interfaces", "formula": "Ba4Hf34O88Si88", "method": "A stack is periodic, with two abrupt interfaces on Si(001), and has no native oxide, interlayer, hydrogen or fixed charge. The insulator has just enough extra anions to take the electrons of the faces' cut bonds. The insulator was melted and quenched between the faces by the learned potential PET-MAD, with every mass set to 25 u, under restraints that keep the channel whole, its back bonds free of anions, the anions apart and the film unpolarised. Then r²SCAN relaxed it for up to about eight steps at one k-point, with the channel's inner planes held, and lined up the two sides by the potentials at their atoms. The insulator's edges are medians over 6 cells of the glass alone, which PET-MAD quenched and r²SCAN relaxed. They are from PBE0 with 1/ε∞ of exact exchange, in one snapshot of PET-MAD's zero-point and 300 K vibrations. The channel's edges are HSE06's at r²SCAN's lattice, with the valence edge raised as spin–orbit coupling raises r²SCAN's. The code is our DFT code, but for the channel's lattice and spin–orbit shift and the glass's ε∞, which are VASP's.", "check_against_measurements": {"summary": "This method failed its check, against internal photoemission from one group on 12 channels and photoemission from seven groups on silicon. Between channels, a change in the insulator's conduction edge over the channel's valence edge was 0.68 eV off (root mean square), where 0.5 was allowed and predicting no change gives 0.70. A change of insulator was 0.69 eV off for electrons, against 0.64, and 0.87 for holes, against 0.92. Without silica, both were about twice as far off as predicting no change. Against internal photoemission, the conduction edges of insulators other than silica lay 0.5 eV too low on silicon, on average, and 0.5 eV too high on germanium. Barriers for holes were 0.7 eV too high on average, and Al₂O₃'s and HfO₂'s on silicon 0.9 to 2.3 eV too high. Nine of the alloy channels weren't compared, SiGe among them. The channel's gap, which the barrier for electrons subtracts, is unchecked, as are the density, the permittivity and the bonds.", "properties": {}}, "caveats": ["The potential feels no long-range field, and it sets where the ions near the interface end up, and so the interface's dipole. Melting eight pairs again in r²SCAN moved their mean barriers by up to 0.7 eV, and the standard errors leave that out.", "A stack has a gap if r²SCAN gives it over 0.3 eV at its one k-point. The others are averaged in, and the mean is unsound if they are the majority.", "By our own rule, a cell is partly crystallised if its cations' strongest Bragg peak is over half a perfect crystal's. Glassy ones have 0.15 to 0.4 of it, and some lie between.", "The hybrid's gaps of these glasses can miss those of real films by about 2 eV either way. Silica's is 9.9 eV against a measured 8.9 (Afanas'ev and Stesmans, 2000)."], "against_photoemission": "This very pair wasn't compared. In the check's HfO₂ on Si, the insulator's conduction edge over the channel's valence edge is 0.65 eV below the median of 3 series of measurements (whose values span 0.1 eV), and the barrier for holes is 1.12 eV above the median of 6 series of measurements (whose values span 0.6 eV). In the check's Hf₀.₉Si₀.₁O₂ on Si, the insulator's conduction edge over the channel's valence edge is 0.25 eV below one group's measured value, and the barrier for holes is 0.63 eV above one group's measured value. This design may miss by another amount.", "this_stack": {"electron_barrier_ev": 1.779, "hole_barrier_ev": 3.159, "r2scan_gap_at_one_k_point_ev": 1.312}, "mean_of_all_stacks": {"electron_barrier_ev": 1.687, "hole_barrier_ev": 3.251, "percent_with_a_gap": 100.0}, "partly_crystallised": false, "strongest_bragg_peak_of_the_cations": 0.3, "mean_atom_of_the_channel_faces": {"bonds_to_insulator_anions": 2.0, "bonds_to_insulator_cations": 0.0, "bonds_along_the_face": 0.0, "share_with_under_four_bonds": 0.0}, "largest_force_left_ev_angstrom": 0.347, "quench_ps": 13.8, "structure_from_learned_potential": {"lattice_angstrom": [[10.88, 0.0, 0.0], [0.0, 10.88, 0.0], [0.0, 0.0, 31.326]], "sites_fractional": [["Si", 0.0054, 0.0217, 0.4311], ["Si", 0.2106, 0.2359, 0.44], ["Si", 0.0128, 0.5222, 0.434], ["Si", 0.2231, 0.7299, 0.4362], ["Si", 0.502, 0.0084, 0.4353], ["Si", 0.7229, 0.203, 0.4332], ["Si", 0.5123, 0.5286, 0.4338], ["Si", 0.705, 0.7492, 0.4326], ["Si", 0.1193, 0.3778, 0.392], ["Si", 0.3664, 0.134, 0.3964], ["Si", 0.1219, 0.876, 0.3924], ["Si", 0.3664, 0.6259, 0.3913], ["Si", 0.6212, 0.3708, 0.3962], ["Si", 0.8667, 0.1199, 0.3859], ["Si", 0.6039, 0.8776, 0.386], ["Si", 0.8648, 0.6342, 0.3948], ["Si", 0.997, 0.2516, 0.3471], ["Si", 0.2515, 0.0016, 0.3497], ["Si", 0.9962, 0.7503, 0.3488], ["Si", 0.2472, 0.497, 0.3478], ["Si", 0.4963, 0.2505, 0.35], ["Si", 0.7431, 0.9933, 0.3451], ["Si", 0.4894, 0.7446, 0.3454], ["Si", 0.7492, 0.4968, 0.3505], ["Si", 0.125, 0.125, 0.3039], ["Si", 0.375, 0.375, 0.3039], ["Si", 0.125, 0.625, 0.3039], ["Si", 0.375, 0.875, 0.3039], ["Si", 0.625, 0.125, 0.3039], ["Si", 0.875, 0.375, 0.3039], ["Si", 0.625, 0.625, 0.3039], ["Si", 0.875, 0.875, 0.3039], ["Si", 0.0, 0.0, 0.2605], ["Si", 0.25, 0.25, 0.2605], ["Si", 0.0, 0.5, 0.2605], ["Si", 0.25, 0.75, 0.2605], ["Si", 0.5, 0.0, 0.2605], ["Si", 0.75, 0.25, 0.2605], ["Si", 0.5, 0.5, 0.2605], ["Si", 0.75, 0.75, 0.2605], ["Si", 0.125, 0.375, 0.2171], ["Si", 0.375, 0.125, 0.2171], ["Si", 0.125, 0.875, 0.2171], ["Si", 0.375, 0.625, 0.2171], ["Si", 0.625, 0.375, 0.2171], ["Si", 0.875, 0.125, 0.2171], ["Si", 0.625, 0.875, 0.2171], ["Si", 0.875, 0.625, 0.2171], ["Si", 0.0, 0.25, 0.1737], ["Si", 0.25, 0.0, 0.1737], ["Si", 0.0, 0.75, 0.1737], ["Si", 0.25, 0.5, 0.1737], ["Si", 0.5, 0.25, 0.1737], ["Si", 0.75, 0.0, 0.1737], ["Si", 0.5, 0.75, 0.1737], ["Si", 0.75, 0.5, 0.1737], ["Si", 0.125, 0.125, 0.1302], ["Si", 0.375, 0.375, 0.1302], ["Si", 0.125, 0.625, 0.1302], ["Si", 0.375, 0.875, 0.1302], ["Si", 0.625, 0.125, 0.1302], ["Si", 0.875, 0.375, 0.1302], ["Si", 0.625, 0.625, 0.1302], ["Si", 0.875, 0.875, 0.1302], ["Si", 0.0028, 0.9971, 0.0857], ["Si", 0.2517, 0.2488, 0.0855], ["Si", 0.9992, 0.5009, 0.0871], ["Si", 0.256, 0.7424, 0.087], ["Si", 0.5016, 0.9989, 0.0878], ["Si", 0.7549, 0.2489, 0.0861], ["Si", 0.5023, 0.4978, 0.0846], ["Si", 0.7528, 0.7482, 0.0848], ["Si", 0.1259, 0.3789, 0.0439], ["Si", 0.3795, 0.1205, 0.0431], ["Si", 0.1338, 0.8694, 0.0449], ["Si", 0.3739, 0.6169, 0.0397], ["Si", 0.6361, 0.3784, 0.0414], ["Si", 0.8792, 0.1218, 0.0416], ["Si", 0.6279, 0.8791, 0.0434], ["Si", 0.8784, 0.6216, 0.0404], ["Si", 0.9876, 0.2701, 0.0013], ["Si", 0.2764, 0.9709, 0.0008], ["Si", 0.0294, 0.7289, 0.0013], ["Si", 0.225, 0.5113, 0.9939], ["Si", 0.5285, 0.2283, 0.0038], ["Si", 0.7313, 0.022, 0.9975], ["Si", 0.4869, 0.7673, 0.0028], ["Si", 0.7803, 0.4783, 0.9925], ["O", 0.2188, 0.0017, 0.9541], ["O", 0.3081, 0.6082, 0.7215], ["Hf", 0.8539, 0.5666, 0.8889], ["O", 0.0513, 0.5598, 0.6956], ["Hf", 0.3394, 0.2499, 0.7575], ["O", 0.6592, 0.178, 0.7126], ["O", 0.8172, 0.601, 0.6483], ["Hf", 0.1752, 0.2016, 0.5446], ["O", 0.9822, 0.4393, 0.8924], ["O", 0.8337, 0.3849, 0.5749], ["O", 0.6592, 0.8177, 0.6299], ["O", 0.8115, 0.3302, 0.6551], ["O", 0.2836, 0.3169, 0.878], ["Hf", 0.6683, 0.8703, 0.8219], ["O", 0.7371, 0.7466, 0.8938], ["Hf", 0.8752, 0.8572, 0.9119], ["O", 0.0318, 0.2855, 0.6629], ["O", 0.7358, 0.9892, 0.775], ["O", 0.3047, 0.4191, 0.6427], ["Hf", 0.0746, 0.0536, 0.833], ["O", 0.5253, 0.2514, 0.5325], ["Hf", 0.5055, 0.1081, 0.843], ["O", 0.7584, 0.524, 0.943], ["O", 0.5901, 0.5543, 0.671], ["O", 0.8741, 0.3605, 0.9851], ["O", 0.2555, 0.7786, 0.4841], ["O", 0.7588, 0.9672, 0.6955], ["Hf", 0.8095, 0.6198, 0.7802], ["O", 0.9399, 0.9726, 0.4745], ["O", 0.4503, 0.4856, 0.4783], ["O", 0.7997, 0.1982, 0.4794], ["O", 0.8435, 0.7975, 0.8036], ["O", 0.8835, 0.2518, 0.7311], ["O", 0.1021, 0.1316, 0.4416], ["Hf", 0.9252, 0.4157, 0.703], ["O", 0.9469, 0.8435, 0.6213], ["O", 0.847, 0.1041, 0.6214], ["O", 0.1571, 0.8907, 0.8584], ["O", 0.4974, 0.5191, 0.8868], ["O", 0.5314, 0.8493, 0.6996], ["Hf", 0.1392, 0.9263, 0.6257], ["O", 0.6522, 0.6975, 0.7537], ["Hf", 0.8243, 0.1404, 0.6852], ["Hf", 0.285, 0.9158, 0.9028], ["O", 0.4458, 0.9529, 0.4786], ["O", 0.1036, 0.1044, 0.6084], ["O", 0.459, 0.2999, 0.9662], ["Hf", 0.5136, 0.1362, 0.5811], ["O", 0.2108, 0.0388, 0.5194], ["Hf", 0.5188, 0.2278, 0.679], ["O", 0.1122, 0.6299, 0.4483], ["Hf", 0.5916, 0.0018, 0.7327], ["O", 0.4441, 0.9509, 0.5731], ["Hf", 0.8665, 0.348, 0.5124], ["Hf", 0.3977, 0.5468, 0.6716], ["O", 0.117, 0.3361, 0.5883], ["Hf", 0.4314, 0.3606, 0.9083], ["O", 0.475, 0.2296, 0.7979], ["Hf", 0.5475, 0.6886, 0.8999], ["O", 0.5172, 0.9616, 0.7923], ["O", 0.1262, 0.6234, 0.9839], ["Hf", 0.9717, 0.708, 0.6694], ["O", 0.6533, 0.0062, 0.8632], ["Ba", 0.2828, 0.8678, 0.7357], ["O", 0.929, 0.9788, 0.8701], ["Hf", 0.7847, 0.9326, 0.605], ["O", 0.2172, 0.6673, 0.8011], ["Hf", 0.6995, 0.4608, 0.6243], ["Hf", 0.7686, 0.9952, 0.5029], ["Hf", 0.2123, 0.2648, 0.6402], ["O", 0.9831, 0.045, 0.7053], ["Hf", 0.5563, 0.4242, 0.5254], ["O", 0.1956, 0.1371, 0.7849], ["O", 0.385, 0.8711, 0.986], ["O", 0.2495, 0.4424, 0.9482], ["O", 0.9693, 0.4646, 0.4798], ["O", 0.5576, 0.734, 0.8371], ["O", 0.4416, 0.3619, 0.7128], ["O", 0.6128, 0.6366, 0.4454], ["O", 0.5388, 0.0635, 0.6416], ["O", 0.7939, 0.5042, 0.7324], ["O", 0.4027, 0.7026, 0.6387], ["Ba", 0.0211, 0.767, 0.5209], ["O", 0.6319, 0.1312, 0.9832], ["O", 0.7104, 0.426, 0.4957], ["O", 0.5612, 0.7079, 0.9636], ["O", 0.0575, 0.1967, 0.8692], ["O", 0.6, 0.5185, 0.5764], ["O", 0.8426, 0.8893, 0.5473], ["O", 0.9806, 0.213, 0.539], ["O", 0.1948, 0.8425, 0.5728], ["O", 0.2816, 0.4129, 0.7791], ["O", 0.2276, 0.2809, 0.4891], ["O", 0.6761, 0.0469, 0.5578], ["Hf", 0.0618, 0.188, 0.7402], ["O", 0.2235, 0.2076, 0.7031], ["Hf", 0.9483, 0.2584, 0.6045], ["O", 0.0646, 0.8797, 0.7783], ["Hf", 0.6778, 0.7131, 0.69], ["O", 0.0558, 0.2336, 0.957], ["O", 0.3029, 0.95, 0.6523], ["O", 0.3264, 0.1949, 0.5893], ["O", 0.9707, 0.7061, 0.8778], ["O", 0.3889, 0.7736, 0.9015], ["Hf", 0.1641, 0.5364, 0.7561], ["Ba", 0.4796, 0.538, 0.7975], ["Ba", 0.8017, 0.1797, 0.8981], ["O", 0.1173, 0.8115, 0.6775], ["O", 0.9583, 0.0888, 0.7867], ["O", 0.8613, 0.7587, 0.7159], ["O", 0.3593, 0.0475, 0.8715], ["O", 0.9967, 0.6056, 0.7847], ["O", 0.5553, 0.2464, 0.8826], ["O", 0.0643, 0.3759, 0.7468], ["Hf", 0.0658, 0.7468, 0.8219], ["O", 0.4361, 0.1032, 0.7213], ["O", 0.7247, 0.8387, 0.4736], ["Hf", 0.8961, 0.9305, 0.7515], ["O", 0.9749, 0.7969, 0.9596], ["Hf", 0.1216, 0.3295, 0.9073], ["Hf", 0.3223, 0.9069, 0.5262], ["Hf", 0.4631, 0.8754, 0.6356], ["O", 0.7664, 0.5356, 0.8348], ["O", 0.7877, 0.9789, 0.9514], ["O", 0.6306, 0.0863, 0.4499], ["O", 0.5766, 0.2984, 0.6225]]}, "structure_after_r2scan": {"lattice_angstrom": [[10.88, 0.0, 0.0], [0.0, 10.88, 0.0], [0.0, 0.0, 31.326]], "sites_fractional": [["Si", 0.0127, 0.021, 0.4303], ["Si", 0.2154, 0.2354, 0.4385], ["Si", 0.0157, 0.5211, 0.4315], ["Si", 0.2242, 0.7281, 0.4332], ["Si", 0.5065, 0.0094, 0.4355], ["Si", 0.7286, 0.2012, 0.4347], ["Si", 0.5167, 0.5283, 0.4355], ["Si", 0.7119, 0.7467, 0.434], ["Si", 0.1224, 0.3762, 0.3909], ["Si", 0.3703, 0.1333, 0.3961], ["Si", 0.1252, 0.8763, 0.3907], ["Si", 0.3715, 0.6233, 0.3914], ["Si", 0.6243, 0.3702, 0.3977], ["Si", 0.8697, 0.1191, 0.3864], ["Si", 0.609, 0.8757, 0.3878], ["Si", 0.8658, 0.6328, 0.3942], ["Si", 0.9978, 0.2511, 0.3467], ["Si", 0.2538, 0.0027, 0.3488], ["Si", 0.9967, 0.7502, 0.3482], ["Si", 0.2492, 0.4978, 0.3472], ["Si", 0.4991, 0.2517, 0.3499], ["Si", 0.7439, 0.9937, 0.3454], ["Si", 0.4924, 0.7459, 0.3458], ["Si", 0.7487, 0.4963, 0.3502], ["Si", 0.125, 0.125, 0.3039], ["Si", 0.375, 0.375, 0.3039], ["Si", 0.125, 0.625, 0.3039], ["Si", 0.375, 0.875, 0.3039], ["Si", 0.625, 0.125, 0.3039], ["Si", 0.875, 0.375, 0.3039], ["Si", 0.625, 0.625, 0.3039], ["Si", 0.875, 0.875, 0.3039], ["Si", 0.0, 0.0, 0.2605], ["Si", 0.25, 0.25, 0.2605], ["Si", 0.0, 0.5, 0.2605], ["Si", 0.25, 0.75, 0.2605], ["Si", 0.5, 0.0, 0.2605], ["Si", 0.75, 0.25, 0.2605], ["Si", 0.5, 0.5, 0.2605], ["Si", 0.75, 0.75, 0.2605], ["Si", 0.125, 0.375, 0.2171], ["Si", 0.375, 0.125, 0.2171], ["Si", 0.125, 0.875, 0.2171], ["Si", 0.375, 0.625, 0.2171], ["Si", 0.625, 0.375, 0.2171], ["Si", 0.875, 0.125, 0.2171], ["Si", 0.625, 0.875, 0.2171], ["Si", 0.875, 0.625, 0.2171], ["Si", 0.0, 0.25, 0.1737], ["Si", 0.25, 0.0, 0.1737], ["Si", 0.0, 0.75, 0.1737], ["Si", 0.25, 0.5, 0.1737], ["Si", 0.5, 0.25, 0.1737], ["Si", 0.75, 0.0, 0.1737], ["Si", 0.5, 0.75, 0.1737], ["Si", 0.75, 0.5, 0.1737], ["Si", 0.125, 0.125, 0.1302], ["Si", 0.375, 0.375, 0.1302], ["Si", 0.125, 0.625, 0.1302], ["Si", 0.375, 0.875, 0.1302], ["Si", 0.625, 0.125, 0.1302], ["Si", 0.875, 0.375, 0.1302], ["Si", 0.625, 0.625, 0.1302], ["Si", 0.875, 0.875, 0.1302], ["Si", 0.0031, 0.9977, 0.0863], ["Si", 0.2529, 0.248, 0.0861], ["Si", 0.9979, 0.5014, 0.0876], ["Si", 0.255, 0.7442, 0.0874], ["Si", 0.5026, 0.999, 0.0872], ["Si", 0.7556, 0.2489, 0.0859], ["Si", 0.5024, 0.4986, 0.0849], ["Si", 0.7514, 0.749, 0.0849], ["Si", 0.1269, 0.3793, 0.0458], ["Si", 0.3809, 0.1229, 0.0423], ["Si", 0.1343, 0.8731, 0.045], ["Si", 0.3743, 0.62, 0.0407], ["Si", 0.637, 0.3805, 0.0416], ["Si", 0.8819, 0.1215, 0.0415], ["Si", 0.6292, 0.8796, 0.0421], ["Si", 0.8772, 0.6232, 0.0406], ["Si", 0.9927, 0.2703, 0.0024], ["Si", 0.2787, 0.9725, 0.0008], ["Si", 0.0282, 0.7327, 0.0029], ["Si", 0.2221, 0.5161, 0.998], ["Si", 0.532, 0.2308, 0.0036], ["Si", 0.7353, 0.0233, 0.9969], ["Si", 0.4877, 0.7663, 0.0022], ["Si", 0.7841, 0.4768, 0.993], ["O", 0.2263, 0.0096, 0.954], ["O", 0.3251, 0.6041, 0.7171], ["Hf", 0.8744, 0.5724, 0.8908], ["O", 0.0657, 0.566, 0.6951], ["Hf", 0.3565, 0.255, 0.7583], ["O", 0.6732, 0.19, 0.7034], ["O", 0.8306, 0.6332, 0.6499], ["Hf", 0.1839, 0.2028, 0.5422], ["O", 0.004, 0.4452, 0.8953], ["O", 0.8542, 0.4096, 0.5731], ["O", 0.6615, 0.8198, 0.6242], ["O", 0.8399, 0.3595, 0.6529], ["O", 0.308, 0.3212, 0.8812], ["Hf", 0.6682, 0.8666, 0.8083], ["O", 0.7577, 0.7354, 0.8999], ["Hf", 0.8859, 0.8624, 0.9113], ["O", 0.0442, 0.2756, 0.6651], ["O", 0.7511, 0.9944, 0.7607], ["O", 0.3526, 0.3728, 0.6478], ["Hf", 0.101, 0.0591, 0.8364], ["O", 0.5465, 0.2616, 0.5413], ["Hf", 0.5358, 0.1051, 0.8408], ["O", 0.768, 0.5166, 0.9426], ["O", 0.6066, 0.5841, 0.673], ["O", 0.8767, 0.358, 0.9874], ["O", 0.2551, 0.7759, 0.4815], ["O", 0.7576, 0.979, 0.6765], ["Hf", 0.8385, 0.6359, 0.7819], ["O", 0.9503, 0.9681, 0.4738], ["O", 0.4573, 0.4872, 0.481], ["O", 0.8083, 0.1951, 0.4808], ["O", 0.8539, 0.8149, 0.805], ["O", 0.894, 0.2597, 0.7314], ["O", 0.1049, 0.1334, 0.4434], ["Hf", 0.9395, 0.4236, 0.7047], ["O", 0.9605, 0.8547, 0.6243], ["O", 0.8602, 0.1254, 0.6182], ["O", 0.1921, 0.8984, 0.8614], ["O", 0.5227, 0.5151, 0.8847], ["O", 0.5392, 0.8571, 0.6941], ["Hf", 0.1511, 0.9215, 0.6234], ["O", 0.6738, 0.7234, 0.7546], ["Hf", 0.8428, 0.148, 0.6827], ["Hf", 0.3174, 0.9192, 0.9071], ["O", 0.4497, 0.9576, 0.4797], ["O", 0.1202, 0.0983, 0.6099], ["O", 0.4719, 0.3028, 0.9637], ["Hf", 0.5083, 0.1121, 0.5744], ["O", 0.216, 0.0376, 0.5193], ["Hf", 0.5239, 0.2565, 0.6737], ["O", 0.1142, 0.6288, 0.4462], ["Hf", 0.6041, 0.0187, 0.7219], ["O", 0.4483, 0.9286, 0.5702], ["Hf", 0.874, 0.351, 0.5113], ["Hf", 0.4229, 0.5319, 0.6714], ["O", 0.1381, 0.3366, 0.592], ["Hf", 0.468, 0.3507, 0.904], ["O", 0.4875, 0.2353, 0.7999], ["Hf", 0.5692, 0.6842, 0.9002], ["O", 0.5272, 0.9711, 0.7833], ["O", 0.1263, 0.6286, 0.9863], ["Hf", 0.9889, 0.7222, 0.6721], ["O", 0.6818, 0.9976, 0.8527], ["Ba", 0.303, 0.8928, 0.7342], ["O", 0.9592, 0.9863, 0.873], ["Hf", 0.792, 0.9462, 0.6072], ["O", 0.2507, 0.6681, 0.801], ["Hf", 0.722, 0.4918, 0.6223], ["Hf", 0.7829, 0.9915, 0.5033], ["Hf", 0.2229, 0.2418, 0.6403], ["O", 0.9902, 0.0481, 0.709], ["Hf", 0.5686, 0.433, 0.5275], ["O", 0.2147, 0.1448, 0.7861], ["O", 0.3853, 0.87, 0.9824], ["O", 0.2452, 0.4457, 0.9532], ["O", 0.9754, 0.4641, 0.4781], ["O", 0.5831, 0.7318, 0.837], ["O", 0.4721, 0.381, 0.7184], ["O", 0.6156, 0.6379, 0.4476], ["O", 0.5364, 0.1, 0.6351], ["O", 0.8155, 0.5212, 0.7342], ["O", 0.4051, 0.6796, 0.6322], ["Ba", 0.0157, 0.7558, 0.5192], ["O", 0.634, 0.1315, 0.9843], ["O", 0.7171, 0.4244, 0.495], ["O", 0.5626, 0.7002, 0.9644], ["O", 0.0829, 0.2048, 0.8703], ["O", 0.6253, 0.544, 0.5731], ["O", 0.8678, 0.9065, 0.5497], ["O", 0.9919, 0.2252, 0.5407], ["O", 0.197, 0.8334, 0.5704], ["O", 0.2976, 0.4192, 0.7791], ["O", 0.2389, 0.2812, 0.4877], ["O", 0.6809, 0.0356, 0.5584], ["Hf", 0.0734, 0.1973, 0.7421], ["O", 0.2334, 0.2054, 0.7055], ["Hf", 0.961, 0.2798, 0.6047], ["O", 0.0926, 0.8885, 0.7851], ["Hf", 0.6978, 0.7364, 0.6894], ["O", 0.0578, 0.2367, 0.957], ["O", 0.3209, 0.942, 0.6483], ["O", 0.3313, 0.1853, 0.5839], ["O", 0.9926, 0.7121, 0.8773], ["O", 0.4113, 0.7718, 0.8993], ["Hf", 0.185, 0.5436, 0.7551], ["Ba", 0.502, 0.5364, 0.7954], ["Ba", 0.84, 0.1898, 0.8992], ["O", 0.1364, 0.8224, 0.6797], ["O", 0.9775, 0.0982, 0.7908], ["O", 0.8832, 0.7819, 0.7183], ["O", 0.4029, 0.0465, 0.8765], ["O", 0.024, 0.6279, 0.7845], ["O", 0.5948, 0.2396, 0.88], ["O", 0.0784, 0.3846, 0.7485], ["Hf", 0.1091, 0.751, 0.8268], ["O", 0.4508, 0.1219, 0.7188], ["O", 0.7422, 0.8293, 0.4766], ["Hf", 0.926, 0.9395, 0.7586], ["O", 0.9753, 0.7989, 0.9605], ["Hf", 0.1439, 0.337, 0.911], ["Hf", 0.3203, 0.8987, 0.5231], ["Hf", 0.4687, 0.8457, 0.6302], ["O", 0.7993, 0.5435, 0.8346], ["O", 0.7929, 0.9836, 0.9502], ["O", 0.6347, 0.0865, 0.4512], ["O", 0.6016, 0.3592, 0.6312]]}, "definitions": "The barrier for holes is the channel's valence edge less the insulator's, and that for electrons is the insulator's conduction edge less the channel's. By our own rule, the glass's valence edge passes over one filled level for every 20 anions, which in oxides usually puts it 0.2 to 0.7 eV under the highest, and with nitrogen can put it further. Its conduction edge passes over up to as many empty levels that are spread over fewer than ten atoms.", "run_times": ["r²SCAN and HSE06 on the channel's crystal in our DFT code (8 atoms): 26 s on 16 vCPUs (Intel Xeon).", "melt, quench and vibrations of the glass with PET-MAD, 6 runs (99 atoms): 970 to 2,578 s each on 4 vCPUs (AMD EPYC, Intel Xeon).", "r²SCAN relaxation of the glass in our DFT code, 6 runs (99 atoms): 268 to 733 s each on 16 vCPUs (Intel Xeon).", "levels of the glass in our DFT code, once with HSE06 and twice with dielectric-dependent PBE0, 6 runs (99 atoms): 452 to 945 s each on 16 vCPUs (AMD EPYC, Intel Xeon).", "melt and quench of the insulator on the channel with PET-MAD, 10 runs (214 atoms): 519 to 1,431 s each on 16 vCPUs (AMD EPYC, Intel Xeon).", "r²SCAN relaxation of the stack in our DFT code, 10 runs (214 atoms): 172 to 521 s each on 16 vCPUs (AMD EPYC, Intel Xeon)."]}